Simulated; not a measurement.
{"formula": "Co14IrPt", "space_group": "P4/mmm", "property": "Bader charges", "method": {"name": "r²SCAN, with Bader's analysis of the density", "program": "our DFT code", "known_error": "In our tests on over 100 crystals, our DFT code's and VASP's mean charges of an element differed by 0.01 e in the median, and by about 0.3 e at most, in perchlorates, where our DFT code's match a calculation with all the electrons."}, "notes": ["Sites are numbered by element in the order of the structure's list, and are given only where an element's atoms differ by 0.05 e or more.", "A Bader charge is not an oxidation state: in a salt it's usually smaller, and in an alloy it also counts how the atoms share the space.", "Our own script averages the atoms' charges, and gives any maximum of the density on a bond between two like atoms of a non-metal or metalloid to those atoms.", "Electrons between the atoms, as in an electride, count as an atom's unless the density has a maximum there.", "The values leave out spin–orbit coupling.", "The remaining notes are on the crystal's structure and ground state.", "r²SCAN puts the magnetic metals Cr, Fe and Co too low in energy beside many of their compounds, so one that has been made can seem unstable, most of all where that element is among its competing phases.", "The magnetic orders were compared without spin–orbit coupling, which is strong on Ir, and can change which is lowest.", "r²SCAN can give a metal moments that are too large, or that the real one lacks, and can choose the wrong order."], "values": {"mean_charges_e": {"Co": 0.13, "Ir": -0.87, "Pt": -0.92}, "charges_of_unlike_sites_e": {"Co1": -0.02, "Co2": -0.03, "Co3": 0.32, "Co4": 0.0, "Co5": 0.15}, "mean_basin_volumes_Å3": {"Co": 10.7, "Ir": 17.0, "Pt": 17.0}}, "structure": {"cell": {"a": 5.072, "c": 7.14}, "sites": [["Co", "1a", 0, 0, 0], ["Co", "1c", 0.5, 0.5, 0], ["Co", "2e", 0, 0.5, 0.5], ["Co", "2f", 0, 0.5, 0], ["Co", "8r", 0.2492, 0.2492, 0.2393], ["Ir", "1b", 0, 0, 0.5], ["Pt", "1d", 0.5, 0.5, 0.5]], "relaxed_in": "r²SCAN", "starting_structure": "a calculated one from the Alexandria database"}, "ground_state": {"method": "r²SCAN", "program": "our DFT code", "energy_above_hull_meV_per_atom": 25, "magnetic_order": "ferromagnetic"}, "run_times": {"this_property": ["Our DFT code, r²SCAN single point with Bader charges (16 atoms, 1,210 k-points, spin-polarised): 2.1 min on 16 vCPUs (Intel Xeon)."]}}